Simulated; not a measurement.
{"formula": "In4AsP3", "space_group": "P-43m", "property": "point defect", "of": {"defect": "In vacancy"}, "method": {"name": "HSE06 supercell at one k-point, with the atoms relaxed from where r²SCAN+rVV10 left them after a search in PBEsol, and corrected for its size, with r²SCAN+rVV10's changes of energy in a larger supercell of 96 atoms", "program": "VASP 6.6.1, with our DFT code for the band gap and the permittivities, and pydefect 0.10.1 for the correction", "known_error": "This sort of defect wasn't checked systematically, but donors' levels deeper than 0.1 eV were 0.3 eV from measured ones on average, and anion vacancies' 0.5 eV; those tests had no larger supercell and no relaxation in the hybrid."}, "notes": ["Charges from +3 to −3 were calculated, in a supercell of 48 atoms whose images lie 10.3 Å apart. There, at one mean-value k-point, away from Γ, VASP relaxed 25 defect structures with PBEsol, and then, with r²SCAN+rVV10, the best at each charge that the defect held. A relaxation stops, often at its first step in the second functional, once it is predicted to gain under 4 meV more in the first or 8 meV in the second, and that gain is counted. One that runs out of steps may have up to 50 meV left. The size correction (after Kumagai and Oba) uses a static permittivity of 13.1."], "caution": "Some of these results are doubtful; see the notes after them.", "values": {"host_band_gap_eV": 1.14, "stable_charges": null, "transition_levels": [{"charges": "+3/+1", "above_valence_band_eV": 0.31, "below_conduction_band_eV": 0.84}, {"charges": "+1/-3", "above_valence_band_eV": null, "below_conduction_band_eV": null}]}, "structure": {"cell": {"a": 5.934}, "sites": [["In", "4e", 0.2539, 0.2539, 0.2539], ["As", "1a", 0, 0, 0], ["P", "3c", 0, 0.5, 0.5]], "relaxed_in": "r²SCAN+rVV10", "starting_structure": "an ordered model of a disordered alloy, made by putting other elements into a structure from the Materials Project or the Crystallography Open Database and relaxing it with the learned potential PET-OMat"}, "ground_state": {"method": "r²SCAN+rVV10", "program": "our DFT code", "energy_above_hull_meV_per_atom": 4, "magnetic_order": "none"}, "notes_on_the_results": {"notes": ["VASP then relaxed the perfect cell and seven of the defect's structures in HSE06, on the same lattice but without dispersion forces. The perfect cell's atoms hardly moved. The valence-band top is the perfect cell's highest level, moved by r²SCAN's step from its k-point to the true top, and the gap of 1.1 eV is HSE06's by our DFT code.", "The study in r²SCAN has these doubts. The closed shell at a charge of −1 came out unstable beside a stable open one, from whose structure it wasn't started. So a lower form or spin of it may have been missed, and its energy and levels aren't settled. The hybrid started only from its structures, so a level beside a charge of −1 isn't settled here either.", "With r²SCAN+rVV10, VASP also relaxed the states that are stable or nearly so in a larger supercell, of 96 atoms whose images lie 14.5 Å apart, and corrected them likewise. That changed their energies by −0.01 eV at +3, −0.14 eV at +2, −0.22 eV at +1, −0.16 eV at 0, +0.21 eV at −1, −0.21 eV at −2 and −0.14 eV at −3. HSE06 wasn't run in that cell, and its energies at those charges are given the same changes. A still larger cell might move a level by up to as much again, either way.", "As the Fermi level rises through the gap, the defect's charge seems to go from +3 to +1, then −3. (+3/+1) lies 0.31 eV above the valence-band top and 0.84 eV below the conduction-band bottom. It takes more than one electron at once (negative U), and there the charge +2 lies 0.24 eV higher. (+1/−3) isn't settled, and came out 0.97 eV above the valence-band top and 0.17 eV below the conduction-band bottom. It takes more than one electron at once (negative U), and there the charge 0 lies 0.15 eV higher, −1 lies 0.68 eV higher and −2 lies 0.04 eV higher.", "Counting from the valence-band top, the study from r²SCAN+rVV10's energies, in the same gap, has (+3/+1) at 0.13 eV; (+1/−2) at 0.85 eV; (−2/−3) at 0.86 eV. Not all of that study's levels are settled.", "At a charge of −3, its 3 nearest P (at first 2.56 Å away) move about 0.25 Å inwards, and its nearest As (at first 2.61 Å away) moves about 0.45 Å inwards. At a charge of +1, one As atom nearby moves 2.5 Å, into the empty site, and then has 3 P at 2.40 Å. At a charge of +3, one As atom nearby moves 2.5 Å, into the empty site, and then has 3 P at 2.39 Å.", "At a charge of −1 it can rearrange, but the best such structure that was found misses being stable by 0.68 eV where it comes nearest: one As atom nearby moves 2.4 Å, into the empty site, and then has 3 P at 2.40 to 2.45 Å.", "The defect's own relaxation in HSE06 gained 0.01 eV at +3, 0.01 eV at +2, 0.01 eV at +1, 0.01 eV at 0, 0.02 eV at −1, 0.05 eV at −2 and 0.01 eV at −3.", "The following capture's numbers are only for information, and aren't settled, since one of its two states isn't counted as stable. At a charge of +3 the defect can capture an electron from the conduction-band bottom, which frees 0.60 eV. The atoms then move, by 8.0 amu^½ Å in mass-weighted distance, and give 0.31 eV to phonons, so the emission peaks at 0.29 eV. By the forces that set off that motion, the phonons' mean energy is 12 meV, and so the Huang–Rhys factor is 26. That makes the band 0.14 eV wide at half its height in the cold, and 0.30 eV at 300 K. The two states' parabolas cross 0.07 eV up, which is the classical barrier to capture without light. Any error in HSE06's gap passes into these energies. This capture is at the level (+3/+2), 0.54 eV above the valence-band top and 0.60 eV below the conduction-band bottom. That isn't among the levels above, since the state at a charge of +2 misses being stable by 0.24 eV where it comes nearest. In that state, with one unpaired electron and 44% of the atoms' spin on two In, one As atom nearby moves 2.4 Å, into the empty site, and then has 3 P at 2.41 Å.", "That near the conduction-band bottom, and at so high a charge, (+1/−3) may not lie in the gap at all, given the error of the correction for the cell's size.", "At a charge of +1 and +3 it has in effect become As on In's site beside a vacancy of As. No barrier to that change was calculated, so a plain vacancy may persist, with other levels. Only the nearest neighbours are listed, so longer bonds may be left out.", "The remaining notes are on the crystal's structure and ground state.", "At its size, the gap in r²SCAN+rVV10 is typically 20 to 40% too narrow, by our tests, and can be under half the real one."]}, "run_times": {"this_property": ["Our DFT code, r²SCAN single point, 2 runs (8 atoms): 5 s (54 k-points) and 9 s (256 k-points) on 4 vCPUs (AMD EPYC).", "Our DFT code, r²SCAN single point with band energies, 3 runs (8 atoms): from 7 s (108 k-points, bands at 3 k-points) to 14 s (108 k-points, bands at 51 k-points) on 4 vCPUs (AMD EPYC), summing to 28 s.", "Our DFT code, HSE06 single point (8 atoms, 5×5×5 k-mesh): 20 s on 16 vCPUs (AMD EPYC).", "Our DFT code, r²SCAN DFPT Γ-point phonons, permittivity and Born charges with their ground state (8 atoms, 108 k-points, 108-point k-mesh for the density and further k-points of its own for the field's response): 34 s on 16 vCPUs (AMD EPYC).", "pydefect, finite-size charge corrections, 42 runs: 2 to 4 s each on 4 vCPUs, summing to 1.7 min.", "Its runs, timed or not, include those on the perfect crystal, and the semilocal search for the defect's structures."]}}